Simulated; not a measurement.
{"title": "PF₃ breaking its P–F bond, on bare MgO(100)", "sort": "an etchant's dissociation", "process": "chemical etching, by neutral molecules or atoms in a vacuum, with no ions, light or solvent", "equation": "the surface + PF₃(g) → F (on 2 Mg) + PF₂ (on 2 Mg and 1 O), with the surface's Mg33–O81 parted", "notation": "A star marks an atom that is bound to the rest of the solid, a dot a dangling bond, and (g) one molecule or atom in the gas.", "surface": "bare MgO(100).", "molecules": ["PF₃, phosphorus trifluoride"], "series": [{"series": "A molecule breaks one of its bonds on a bare surface (the surface: bare MgO(100))", "what_changes": "the etchant", "here": "PF₃"}, {"series": "A molecule breaks one of its bonds on a bare surface (the etchant: PF₃)", "what_changes": "the surface and its site", "here": "bare MgO(100)"}], "method": {"slab": "The slab was cut from the bulk crystal, with 3 planes, of which the lowest is held. Its back is bare and relaxed. For this record DFT relaxed all but the 32 held atoms of the slab's 96 (Mg₄₈O₄₈), in a periodic cell of 11.87 by 11.87 Å at 90° (1.41 nm²) that is 20 Å high. The cell's sides and the held atoms' places were set beforehand, with our DFT code, another plane-wave PAW code.", "dft": "Plane-wave PAW DFT in VASP 6.6.1, with a cutoff of 500 eV, the Γ point alone, Gaussian smearing of 0.01 eV and a dipole correction. Each gas is one molecule in a box, at the same cutoff. The PAW datasets are VASP's F_GW_new, Mg, O_GW_new and P_h, whose projectors are applied in real space on slabs. Structures were converged on r²SCAN+rVV10's own forces, to 0.03 eV/Å unless a doubt says otherwise, by our optimiser, in which a learned potential only chooses the next point. Each energy is then a single point from a fresh start, with its total moment held at a whole number. Where a closed shell on a slab had orbitals that polarise easily, or a narrow gap, a start with opposed moments was tried too, and a triplet if that won, if the gap was narrow or, in r²SCAN+rVV10, if one atom had filled and empty levels close together. A molecule with a small gap was tried at other total moments. Other methods began from r²SCAN+rVV10's moments, and on a slab kept an open shell's total. The lowest state is given, and that search can miss a lower one. The values in HSE06-D3(BJ), rev-vdW-DF2 and RPBE are such single points on r²SCAN+rVV10's structures, and not those methods' own minima or saddles. RPBE has no dispersion term, so can put a state that dispersion binds, as it does a large adsorbed molecule, far too high. Short launches in RPBE start each run, seed its spins, and print the charges of r²SCAN+rVV10's orbitals, which they then hold still. Their energies and forces, of which VASP can warn, aren't used. HSE06's exact exchange is on VASP's coarser grid (PRECFOCK = Fast), which by an estimate puts about 1% of such cases off by 0.02 to 0.05 eV, or over 10% of a small value.", "search": "Paths were searched with the potential PET-MAD (PET-MAD-S 1.6, learned from r²SCAN without spin), with D3(BJ) added. From 1 choice of reacting atoms it relaxed 101 poses with the bonds half made, tried to climb from 8 of them to saddles, and drove the bonds from 10 other starts, and found 17 paths, repeats included. 5 of the lowest paths were then tried in DFT. The record gives one that runs downhill from the gas if there is one, and otherwise the lowest, preferring those without side reactions. Each saddle has a negative curvature in DFT, and was followed down on both sides. A lower path, or another reaction altogether, may exist. Any barrier between the gas and the path's start wasn't searched for in DFT. Beside those counts, a second search from 28 new starts, with another learned potential, offered DFT two further paths. The path that is given came from it. The lowest product was sought from poses of the whole gas, and then by 209 relaxations in another learned potential, with the fragments set down at random sites or as in like cases' products. DFT relaxed 4 of the forms that those searches gave. The times that are listed leave out those searches' runs on the potentials.", "zero_point_terms": "They are harmonic, from the vibrations of 14 atoms at and around the reacting bonds, with all the others held. DFT's are from central differences of 0.03 Å, which soften the turning of an X–H, so that a free H₂'s or HF's reads up to about 200i cm⁻¹. "}, "known_errors": ["This sort of step hasn't been checked against measurements. Where 17 saddles from the same search were set against experiments, mostly for small molecules on silicon and metals, r²SCAN+rVV10's energy from the gas was off by 0.38 eV on average (70% of their mean size), and too low in 16. These checks, and any counts of repeated searches, are from calculations in our DFT code, another code. The quickest 26 of 28 steps that were searched afresh in both codes had the same sort of outcome, though in one a search found only a part of the path. Their r²SCAN+rVV10 barriers and other energies differed by a mean 0.018 eV (under 2%), and by at most 0.05 eV but for two reaction energies (0.13 and 0.28 eV), whose searches probably found different products. The other 2 weren't compared.", "In a random 44 steps with a whole barrier, a harder search from another seed moved that by a mean 0.04 eV (3%), and lowered no highest saddle by over 0.05 eV, but in two it found only a barrier 0.3 or 0.5 eV (5 or 48%) higher. Of eight with a partial or stray path, it lowered one by 1.05 eV (75% of those barriers' mean). Of 11 with no barrier, it gave a saddle in one. ", "Energies are electronic ones, extrapolated to no smearing, with no zero-point, thermal or entropy terms and no spin–orbit coupling. They hold for this slab and coverage, and the slab's size wasn't varied for this case.", "The usual search tries only some starts, at nearby pairs of sites, so for a dissociation it can miss a much easier route, such as an attack from another side or by a farther atom."], "doubts": ["Some of these results are doubtful; see the notes after them."], "reacting_bonds": {"mechanism_searched": "One P–F bond parts. The halves were drawn towards open atoms of the surface, but are free to end anywhere, or to part further.", "site_and_mechanism": "with F drawn to Mg and P to O", "bonds_to_break": ["F98–P97"], "pairs_that_the_search_drew_together": ["Mg65–F98", "O81–P97"]}, "outcome": "One saddle was found on the path. The path's end is barely a minimum, and would hardly last. DFT also met a lower product, in which F98 has taken O81's site, for a reaction energy of -2.24 eV in r²SCAN+rVV10.", "values": [{"quantity": "barrier, for a later part of the step", "definition": "The energy of the saddle less that of the path's start.", "eV": {"r²SCAN+rVV10": 1.1, "HSE06-D3(BJ)": 1.09, "rev-vdW-DF2": 1.02, "RPBE": 0.78}, "agreement": "The slab's 3 methods with dispersion span 0.08 eV, or 7% of r²SCAN+rVV10's value.", "zero_point_term_to_add_eV": {"r²SCAN+rVV10": -0.01}}, {"quantity": "saddle's energy from the gas, for a later part of the step", "definition": "The energy of the saddle less that of the reactants apart. It's negative where the saddle lies below the gas's level.", "eV": {"HSE06-D3(BJ)": -0.35, "rev-vdW-DF2": -0.18, "RPBE": 0.4}, "zero_point_term_to_add_eV": {"r²SCAN+rVV10": 0.02}}, {"quantity": "reverse barrier, for a part of the step", "definition": "The energy of the saddle less that of the path's end.", "eV": {"r²SCAN+rVV10": 0.0, "HSE06-D3(BJ)": 0.0, "rev-vdW-DF2": 0.0, "RPBE": 0.01}, "agreement": "The slab's 3 methods with dispersion span 0.00 eV.", "zero_point_term_to_add_eV": {"r²SCAN+rVV10": 0.0}}, {"quantity": "reaction energy", "definition": "The energy of the path's end less that of the reactants apart. It's negative where the step releases energy. The product is the minimum in which this path ends, and may not be the lowest.", "eV": {"HSE06-D3(BJ)": -0.35, "rev-vdW-DF2": -0.19, "RPBE": 0.39}, "zero_point_term_to_add_eV": {"r²SCAN+rVV10": 0.02}}], "notes": ["A separate search over sites and conformers found no product of this equation alone that lies more than 0.05 eV below this path's."], "states": {"about": "All of these are r²SCAN+rVV10's, unless a key names another method. An atom's number is its place in the cell, and a bonded neighbour is any atom within about 1.3 times the sum of the covalent radii, which at a saddle can be a mere contact. Energies count from the surface before the step, with any arriving gas far away. An imaginary wavenumber is from DFT's curvature along a direction that the optimiser's model gave, so its size is roughly a lower limit. A slab's gap and edges are those of the whole thin slab at its k-points, surface states and underside included, so they aren't the material's own. Where a molecule has no bound empty level, its LUMO is a state of its box. The dipole is the whole cell's, and is positive where its positive end is on top. Bader's charges are from VASP's smooth valence density, in basins that critic2 found, and in tests lay up to 0.23 e from those of our DFT code (about 6% of Si's, and 10% of H's). ", "in_order": [{"state": "the surface before the step", "is": "a minimum", "bonded_neighbours_Å": {"Mg65": "O49 2.07, O84 2.10, O93 2.10, O96 2.10, O81 2.10", "O81": "Mg69 2.10, Mg70 2.10, Mg66 2.10, Mg65 2.10, Mg33 2.12"}, "bader_charges_e": {"Mg65": 1.68, "O81": -1.67}, "gap_eV": {"r²SCAN+rVV10": 4.07, "HSE06-D3(BJ)": 4.86}, "band_edges_from_the_vacuum_eV": {"r²SCAN+rVV10": {"highest_filled": -5.47, "lowest_empty": -1.4}, "HSE06-D3(BJ)": {"highest_filled": -6.12, "lowest_empty": -1.26}}, "dipole_e_Å": -0.02}, {"state": "the arriving gas", "is": "a molecule of PF₃", "lengths_Å": {"F98–P97": 1.57}, "bonded_neighbours_Å": {"P97": "F98 1.57, F99 1.57, F100 1.57", "F98": "P97 1.57"}, "bader_charges_e": {"P97": 2.4, "F98": -0.8}, "homo_lumo_gap_eV": {"r²SCAN+rVV10": 7.1, "HSE06-D3(BJ)": 8.04}}, {"state": "the adsorbed complex", "is": "a minimum off the path, the lowest that was found with the gas whole, which may lie at another site", "energy_eV": -0.63, "lengths_Å": {"F98–P97": 1.61, "P97–Mg66": 2.73, "F98–Mg65": 2.28}, "other_bonds_since_the_reactants": "Mg66–P97 formed"}, {"state": "the path's start", "is": "a minimum", "energy_eV": -1.41, "lengths_Å": {"F98–P97": 1.83, "Mg65–F98": 1.97, "O81–P97": 1.64}, "bonded_neighbours_Å": {"Mg65": "F98 1.97, O96 2.00, O93 2.12, O84 2.13, O49 2.17, O81 2.27", "O81": "P97 1.64, Mg69 2.19, Mg70 2.27, Mg65 2.27, Mg66 2.36", "P97": "O81 1.64, F99 1.65, F100 1.82, F98 1.83", "F98": "P97 1.83, Mg65 1.97"}, "bader_charges_e": {"Mg65": 1.68, "O81": -1.62, "P97": 2.28, "F98": -0.82, "sum over the atoms from the gas": -0.19}, "gap_eV": {"r²SCAN+rVV10": 4.15, "HSE06-D3(BJ)": 4.93}, "dipole_e_Å": -0.62, "other_bonds_since_the_reactants": "Mg66–F99 and Mg70–F100 formed, and Mg33–O81 parted"}, {"state": "the saddle", "is": "a saddle", "lengths_Å": {"F98–P97": 3.39, "Mg65–F98": 1.95, "O81–P97": 1.57}, "bonded_neighbours_Å": {"Mg65": "F98 1.95, O96 1.99, O84 2.14, O93 2.19, O81 2.32, O49 2.37", "O81": "P97 1.57, Mg69 2.26, Mg65 2.32, Mg70 2.41, Mg66 2.45", "P97": "O81 1.57, F99 1.63, F100 1.64", "F98": "Mg65 1.95, Mg68 2.24"}, "bader_charges_e": {"Mg65": 1.69, "O81": -1.61, "P97": 2.32, "F98": -0.9, "sum over the atoms from the gas": -0.23}, "gap_eV": {"r²SCAN+rVV10": 3.89, "HSE06-D3(BJ)": 4.81}, "dipole_e_Å": -0.5, "other_bonds_since_the_reactants": "Mg66–F99, Mg68–F98 and Mg70–F100 formed, and Mg33–O81 parted"}, {"state": "the path's end", "is": "a minimum", "lengths_Å": {"F98–P97": 3.57, "Mg65–F98": 2.0, "O81–P97": 1.57}, "bonded_neighbours_Å": {"Mg65": "O96 1.98, O84 2.11, O93 2.22, O81 2.35, O49 2.39, F98 2.00", "O81": "P97 1.57, Mg69 2.27, Mg65 2.35, Mg70 2.42, Mg66 2.45", "P97": "O81 1.57, F99 1.63, F100 1.64", "F98": "Mg65 2.00, Mg68 2.09"}, "bader_charges_e": {"Mg65": 1.69, "O81": -1.61, "P97": 2.32, "F98": -0.9, "sum over the atoms from the gas": -0.23}, "gap_eV": {"r²SCAN+rVV10": 3.89, "HSE06-D3(BJ)": 4.81}, "dipole_e_Å": -0.47, "other_bonds_since_the_reactants": "Mg66–F99, Mg68–F98 and Mg70–F100 formed, and Mg33–O81 parted"}]}, "structures": {"about": "Positions in Å of the reacting groups and the atoms that hold them, with the vacuum along +z. The minima and saddles are r²SCAN+rVV10's. The slab is periodic in its plane, so two bonded atoms may be printed a cell apart.", "the path's start": "O49 11.87 11.88 8.16; Mg65 11.75 11.76 10.32; Mg66 11.75 14.93 10.29; Mg68 11.85 8.88 10.19; Mg69 14.91 11.77 10.19; Mg70 14.91 14.93 10.32; O81 13.40 13.28 10.65; O84 13.35 10.37 10.21; O93 10.35 13.36 10.19; O96 10.33 10.34 10.21; P97 13.35 13.32 12.29; F98 11.98 12.12 12.25; F99 12.19 14.48 12.39; F100 14.55 14.69 12.25", "the saddle": "O49 11.88 11.89 8.14; Mg65 11.73 11.62 10.50; Mg66 11.72 14.93 10.27; Mg68 11.84 8.98 10.47; Mg69 14.91 11.73 10.17; Mg70 14.93 14.94 10.26; O81 13.37 13.22 10.89; O84 13.43 10.38 10.12; O93 10.39 13.34 10.27; O96 10.25 10.35 10.10; P97 13.39 13.51 12.43; F98 11.83 10.51 12.10; F99 12.17 14.59 12.47; F100 14.56 14.66 12.42", "the path's end": "O49 11.88 11.89 8.14; Mg65 11.74 11.58 10.51; Mg66 11.72 14.93 10.27; Mg68 11.83 8.95 10.50; Mg69 14.91 11.74 10.17; Mg70 14.94 14.95 10.26; O81 13.37 13.22 10.90; O84 13.43 10.39 10.12; O93 10.39 13.33 10.28; O96 10.24 10.35 10.09; P97 13.39 13.52 12.44; F98 11.82 10.33 12.07; F99 12.17 14.60 12.48; F100 14.57 14.66 12.43"}, "notes_on_the_results": {"doubts": ["The path starts from an adduct, with O81–P97 formed already. No saddle was located for that, and any adsorption energy may be an adduct's.", "At the saddle none of the step's own bonds is clearly forming or breaking: each is either well beyond a bond's length or little changed by the unstable mode, in which F98 moves most. So it's either a very loose saddle or that of another motion on the way, such as a group's turning. Values that rest on it are this path's, and a better path may lie lower."]}, "run_times": ["search for the step's paths with the learned potential PET-MAD and D3(BJ) (100 atoms): 1,615 s on 16 vCPUs (AMD EPYC).", "starts for a second search with the learned potential PET-MAD and D3(BJ) (100 atoms): 225 s on 8 vCPUs (Intel Xeon).", "searches for saddles and their ends with a learned potential, and not DFT (100 atoms): 48 s on one shared H100.", "single points on a second search's paths with the learned potential PET-MAD and D3(BJ) (100 atoms): 136 s on 4 vCPUs (AMD EPYC).", "r²SCAN+rVV10 relaxation in VASP, with the learned potential PET-MAD choosing the steps (96 atoms): 263 s on 16 vCPUs (Intel Xeon).", "r²SCAN+rVV10 single point in VASP, after a rough start in RPBE, 9 runs (96 to 100 atoms): 153 to 254 s each on 32 vCPUs (AMD EPYC, Intel Xeon).", "r²SCAN+rVV10 relaxation of a molecule in VASP, with the learned potential PET-MAD choosing the steps (4 atoms): 199 s on 8 vCPUs (Intel Xeon).", "r²SCAN+rVV10 single point of a molecule in VASP, after a rough start in RPBE (4 atoms): 167 s on 8 vCPUs (AMD EPYC).", "r²SCAN+rVV10 search for saddles and their ends in VASP, with the learned potential PET-MAD choosing the steps (100 atoms): 2,785 s on 32 vCPUs (Intel Xeon).", "r²SCAN+rVV10 relaxation in VASP, with the learned potential PET-MAD choosing the steps, 5 runs (100 atoms): 208 to 385 s each on 32 vCPUs (AMD EPYC, Intel Xeon).", "rev-vdW-DF2 single point of a molecule in VASP, after a rough start in RPBE (4 atoms): 34 s on 8 vCPUs (AMD EPYC).", "RPBE single point of a molecule in VASP, after a rough start in RPBE (4 atoms): 20 s on 8 vCPUs (AMD EPYC).", "HSE06-D3(BJ) single point of a molecule in VASP, after a rough start in RPBE (4 atoms): 28 s on 8 vCPUs (AMD EPYC).", "rev-vdW-DF2 single point in VASP, after a rough start in RPBE, 4 runs (96 to 100 atoms): 184 to 252 s each on 16 vCPUs (AMD EPYC, Intel Xeon).", "RPBE single point in VASP, after a rough start in RPBE, 4 runs (96 to 100 atoms): 98 to 218 s each on 16 vCPUs (AMD EPYC, Intel Xeon).", "HSE06-D3(BJ) single point in VASP, after a rough start in RPBE, 4 runs (96 to 100 atoms): 163 to 393 s each on 32 vCPUs (AMD EPYC, Intel Xeon).", "r²SCAN+rVV10 force constants by finite differences in VASP, 4 runs (96 to 100 atoms): 2,661 to 4,244 s each on 32 vCPUs (AMD EPYC).", "r²SCAN+rVV10 force constants by finite differences in VASP (4 atoms): 601 s on 8 vCPUs (AMD EPYC)."]}